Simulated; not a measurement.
{"formula": "BeO", "space_group": "P6_3mc", "property": "the elastic constants, and the bulk, shear and Young's moduli, in HSE06+D3", "method": {"name": "small strains in HSE06, starting from the crystal as relaxed in HSE06+D3", "program": "dft", "run_in": "HSE06+D3", "as_run": ["The DFT code strained the relaxed crystal in HSE06+D3. Its stresses are corrected for a coarse k-mesh by runs of r²SCAN+rVV10."], "in_general": "The crystal is relaxed in HSE06, with D3 dispersion if its ground state is in HSE06+D3 or has layers, chains or molecules, and strained slightly along each independent direction, in its magnetic order. Each cell's atoms are relaxed on a coarse k-mesh, and r²SCAN's change of stress on a fine one corrects for that, except in magnetic, correlated or nearly gapless insulators. The moduli are Hill's means at 0 K. The DFT code relaxes the crystal and each strained cell's atoms, and gives the stresses. Our own scripts combine them and fit the constants."}, "notes": ["The DFT code strained the relaxed crystal in HSE06+D3. Its stresses are corrected for a coarse k-mesh by runs of r²SCAN+rVV10."], "structure": {"cell": {"a": 2.666, "c": 4.327}, "sites": [["Be", "2b", "1/3", "2/3", 0], ["O", "2b", "1/3", "2/3", 0.3778]], "relaxed_in": "HSE06+D3", "starting_structure": "a measured one from the Crystallography Open Database"}, "values": {"bulk_modulus_in_HSE06+D3_in_GPa": 237, "shear_modulus_in_HSE06+D3_in_GPa": 171, "Young's_modulus_in_HSE06+D3_in_GPa": 413}, "notes_on_the_results": {"notes": ["Elastic constants in GPa (atoms relaxed under strains of about 1%, x along a and y in the plane of a and b): C₁₁ = 479, C₁₂ = 136, C₁₃ = 95.0, C₃₃ = 521, C₄₄ = 153.", "A polycrystal, by Hill's mean: bulk modulus 237 GPa, shear modulus 171 GPa, Young's modulus 413 GPa, Poisson's ratio 0.21.", "Held at the hybrid's lattice and not its own, and with its atoms relaxed, r²SCAN+rVV10 gives a bulk modulus of 248 GPa and a shear modulus of 172 GPa."]}, "run_times": {"this_calculation": ["r²SCAN+rVV10 relaxation in a fixed cell for the elastic constants, 5 runs (4 atoms, 847 k-points): from 5 s (3 steps) to 40 s (4 steps) on 4 vCPUs (Intel Xeon), summing to 81 s.", "HSE06+D3 relaxation in a fixed cell for the elastic constants, 4 runs (4 atoms, 144 k-points): from 3 s (1 step) to 8 s (2 steps) on 16 vCPUs (Intel Xeon), summing to 20 s.", "r²SCAN+rVV10 single point for the elastic constants, 8 runs (4 atoms): from 1 s (144 k-points) to 6 s (847 k-points) on 4 vCPUs (Intel Xeon), summing to 26 s.", "Together these used 12 vCPU-minutes."]}}